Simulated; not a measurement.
{"formula": "Co3Si", "space_group": "P6_3/mmc", "property": "dilute substitutional solute", "of": {"solute": "P"}, "method": {"name": "r²SCAN supercell, relaxed in a fixed cell and corrected for its strain", "program": "dft", "known_error": "In pure non-magnetic metals, plain r²SCAN missed 22 measured heats of solution by 0.13 eV on average and up to 0.5, 32 changes of volume by 0.6 Å³ and up to 3.8, with transition metals' the worst, and 18 bindings with a vacancy by 0.07 eV and up to 0.2, and all three heats at saturation were 0.3 to 0.7 eV too high; no compound was checked; no magnet was checked in this functional."}, "notes": ["One atom of P took the place of one of Si or Co in a ferromagnetic supercell of 64 atoms that repeats every 9.5 Å, and the atoms were relaxed in the fixed cell. Each of two unlike sites was calculated.", "The remaining notes are on the crystal's structure and ground state.", "A real form can lie above another if it is made at high pressure or temperature. DFT can also misrank two forms, as r²SCAN puts rutile above anatase, and hcp Co above bcc.", "r²SCAN puts the magnetic metals Cr, Fe and Co too low in energy beside many of their compounds, so one that has been made can seem unstable, most of all where that element is among its competing phases.", "r²SCAN can give a metal moments that are too large, or that the real one lacks, and can choose the wrong order."], "caution": "Some of these results are doubtful; see the notes after them.", "structure": {"cell": {"a": 4.908, "c": 4.06}, "sites": [["Co", "6h", 0.8311, 0.6622, 0.25], ["Si", "2c", "1/3", "2/3", 0.25]], "relaxed_in": "r²SCAN", "starting_structure": "a calculated one from the Materials Project"}, "values": {"heat_of_solution_from_its_element_eV": null, "heat_of_solution_at_saturation_eV": null, "change_of_volume_Å3_per_solute_atom": null}, "ground_state": {"method": "r²SCAN", "program": "dft", "energy_above_hull_meV_per_atom": 96, "magnetic_order": "ferromagnetic"}, "notes_on_the_results": {"notes": ["With the P on Si, a check fails. The crystal itself has a lower form, into which the defect lets it relax. With the atom put back, the supercell of 64 atoms relaxes to 5 meV per atom under the crystal, or 0.30 eV in all. There Si has moved furthest, by 0.03 Å, and to within 0.1 Å the space group is P6_3/mmc. In a metal, so small a gain may come from the sampling of k-points. So the numbers below are only as calculated, and none counts as a value.", "Its heat of solution on Si is −0.45 eV, counted from black P (space group Cmce; measured enthalpies usually start from red P or else from white P, which lies higher), so dissolving it gives off heat. By these energies the host lies above a mixture of other phases, and so can't grow in equilibrium. The conditions that those would set stand in for its growth, with a chemical potential, counted from the element at 0 K, of −0.96 eV for Si. The heat would be 0.12 eV on Co. At saturation the heat on Si is 0.92 eV, with chemical potentials, counted from the elements at 0 K, of −1.37 eV for P and −0.96 eV for Si, in equilibrium with elemental Co, solid CoSi from the Materials Project and solid Co₂P (structure by analogy). That heat depends on how stable solid Co₂P really is, for which only a predicted structure was used. The higher the heat at saturation, the less dissolves. The host lies 95 meV per atom above its competing phases of other formulas, and is taken as level with them for the chemical potentials, which is a convention: setting them by the host and some of those phases could move a heat by many times that much.", "With the P on Si, relaxing moves the nearest atoms: 12 Co by 0.01 Å inwards. The P ends 0.06 Å off the site, and as nearest neighbours has 12 Co at 2.41 to 2.51 Å. By the cell's stress and the host's bulk modulus, each atom of P would hardly change the crystal's volume, by −0.1 Å³. The solute is set against the supercell relaxed without it, which lies 0.30 eV under the undistorted crystal. The P has next to no moment. It changes the crystal's net moment by +0.29 μB.", "On Co the P would change the volume by +1.4 Å³, ends 0.52 Å off the site, and has 7 Co at 2.18 to 2.44 Å and 1 Si at 2.60 Å.", "No site between the atoms was calculated. Each cell was relaxed again after the P had been pushed 0.3 Å off its place, so that no symmetry could hold it. That lowered the cell's energy by 0.30 eV for the lone P on Si, and the results above are for that form. A lower form may still have been missed. Zero-point motion and the entropy of vibrations are left out.", "The remaining notes are on the crystal's structure and ground state.", "The crystal lies 96 meV per atom above another structure of this formula, one built by analogy with a form of Fe₃Si, in space group Fm-3m."]}, "run_times": {"this_property": ["Choice of a supercell: 4 s on 16 vCPUs (AMD EPYC).", "r²SCAN single point, 3 runs (8 atoms, 1,728 k-points, spin-polarised): 53 to 59 s each on 4 vCPUs (Intel Xeon), summing to 2.8 min.", "r²SCAN relaxation in a fixed cell, 7 runs (64 atoms, 3×3×3 k-mesh, spin-polarised): from 2.9 min (5 steps) to 13 min (12 steps) on 16 vCPUs (AMD EPYC), summing to 37 min.", "r²SCAN single point, 4 runs (64 atoms, 6×6×6 k-mesh, spin-polarised): 6.7 to 18 min each on 16 vCPUs (AMD EPYC), summing to 48 min.", "Together these used 23 vCPU-hours.", "Its runs, timed or not, include those on the perfect crystal, but not any shared ones behind its elements' energies and its competing phases."]}}